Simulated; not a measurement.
{"property": "capture of carriers at a defect's level", "host": "rhombohedral LaAlO₃", "formula": "LaAlO3", "space_group": "R-3c", "defect": "Sb on a site of Al", "symbol": "Sb_Al", "level": "(+1/0)", "series": ["Capture at the levels of Sb_Al in rhombohedral LaAlO₃", "Capture at the (+1/0) level of Sb_Al in rhombohedral LaAlO₃, alone and with a neighbouring defect", "Capture at the (+1/0) level of defects on a site of Al in rhombohedral LaAlO₃", "Capture at the (+1/0) level of Sb on a cation's site, in several hosts"], "method": "Every value is calculated by DFT, and not measured, in our plane-wave PAW DFT code. Each is under its method's name: the screened hybrid HSE06; DD-r²SCAN, which is r²SCAN with a share of 1/ε∞ = 0.226 of unscreened exact exchange; the middle-range hybrid HISS; or plain r²SCAN, whose gap is too narrow. The cell has 160 sites, on r²SCAN's lattice, with one mean-value k-point and smooth cutoffs centred on 510 eV (HSE06 and HISS) and 540 eV (DD-r²SCAN and r²SCAN). Each charge's start came from a search of many sites, shapes and spins in r²SCAN and HSE06. HSE06 relaxed those starts. To find two states that a downhill path joins, one charge's structure is then given the other charge and relaxed. Each method relaxed both states at those spins, and followed each along the line through the minima, with closed shells kept unpolarised. Lower electronic states were searched for at both minima's structures, and not at the other points. The points take a looser SCF tolerance than the default, which moved a test's energy by under 0.2 meV. Where the carrier leaves its orbital on the defect, the difference of the two curves is extended as a straight line. Levels have Kumagai and Oba's correction (Phys. Rev. B 89, 195205), and count from that method's own band edges. The ions beyond the cell are added, as a second vibration that a point charge displaces, to the relaxation energies, Huang–Rhys factors, light, barriers and cross-sections. Cross-sections follow Alkauskas, Yan and Van de Walle (Phys. Rev. B 90, 075202), on each method's anharmonic curves. All take HSE06's electron–phonon coupling with the bands within 26 meV of the edge, uncorrected for the cell's charge, and a point charge's Sommerfeld factor at HSE06's harmonic mean mass. That analysis is by our own code. There is no spin–orbit coupling, dispersion term, vibrational entropy or narrowing of the gap by vibrations.", "lab_check": {"result": "This kind missed most of the marks that were set before it was compared with measurements. Only its levels passed. The figures are HSE06's, mostly for Si, Ge and GaN, and no gate oxide or silicon nitride was checked.", "levels": "Passed in HSE06 and DD-r²SCAN, and missed in the other two. 55 of 57 were found, and missed by 0.13 eV on average (10% of the gap), and by up to 0.67. DD-r²SCAN's missed by 0.13, HISS's by 0.18 and r²SCAN's by 0.28. Differences within a host missed by 0.14 eV, which is 90% of their mean size, though those over 0.2 eV had the right sign in 93% of pairs. The only three in oxides (Ga₂O₃ and ZnO) were all about 0.4 eV too shallow (34 to 71% of their depth). HSE06's gaps of GaN and AlN are 8% too narrow, and the other hybrids' 5 to 16% too wide. Oxides' gaps may be further off.", "relaxation_energies": "Missed. 20 were too large by 0.17 eV on average (53% of the measured mean), as an offset and not a factor, and the other hybrids' were larger still. In GaN about 0.07 eV of that comes from how the measured ones are defined. Changes within a host were good to 28%, and those over 0.1 eV had the right sign in 96% of pairs. Ten phonon energies were 37% too low, largely as they leave out the ions beyond the cell.", "light": "Missed. All 16 energies were too low, by 0.45 eV on average (17%; DD-r²SCAN's missed by 12% and HISS's by 11%) and by up to 1.3 in ZnO, though changes over 0.2 eV within a host all had the right sign. Ten widths in GaN were within 11% on average, but their order was unreliable.", "cross_sections": "Missed badly. 30 of 44 got a value. The 16 that release under three times their relaxation energy were off by a median factor of 10, and by up to 10⁵. The other 14 were off by a median factor of about 6,000, and by up to 10¹⁰ or more, nearly all too low, as were all 7 at attractive centres.", "barriers": "Missed. The cross-sections' own had a value for only 11, which missed by 0.02 eV on average, or as much as their size. Of the 16 classical barriers on the curves, 8 were under 0.1 eV, and the rest were 0.12 to 2.3 eV. So a high barrier or a small cross-section here doesn't show that the real capture is slow."}, "known_error": "A random sample, of 69 levels of 25 defects, was repeated in HSE06 in a cell about twice as large, at one k-point. In gaps over 2 eV the levels moved by 0.3% of the gap on average, the relaxation energies by 1.5% of their mean and the barriers by 5% of theirs. In narrower gaps those were 1.3%, 7% and 27%, the last mostly in a few cases. Cross-sections typically moved under twofold, but at worst by over 10⁵ (in Ge). By the later, fuller set of those repeats, about one in nine distances between the minima, and one in seven Huang–Rhys factors, moved by 10% or more. Searching 26 crossings in all coordinates changed their barriers by about 20% of their mean, and lowered 5 by over 0.1 eV. In a small cell, VASP's HSE06 repeated 172 sums of the two relaxation energies to 0.3% of their mean in the wider gaps, and to 0.5% in the narrower. In one more it ended in another electronic state, and was 55% higher. A barrier that rests on an extended curve is rough. Searching 47 defects again, with three times the random moves, found a state that was over 0.1 eV lower at 5 of their 154 stable charges (3%), all in oxides.", "definitions": "Q is the mass-weighted distance along the straight line from the higher charge's minimum (x = 0) to the lower's (x = 1). A charge's relaxation energy is its energy at the other's structure above its own minimum. Its phonon energy is from the cell's curvature along Q about that minimum, and its Huang–Rhys factor counts the phonons in its relaxation. A barrier on the curves is the least classical energy at which the two states meet, with the carrier at its band's edge. Tunnelling or a crossing off the line can make a real activation energy far lower, and a repulsive centre's field adds to it. Marcus's is (released − λ)²/4λ, for the mean relaxation energy λ, where the two are within twofold. A capture is inverted if it releases more than the final charge's relaxation energy. Light's energies are vertical ones, between the level and that band's edge. They're given where they lie in the gap and both charges keep the carrier on the defect, and don't show that it glows. A width is at half height, for a Gaussian. It takes one vibration along the line for all those in the cell, and so is narrower than they would give wherever soft and stiff ones both take part. A cross-section is for direct capture by many phonons alone, into one final structure, and is the coefficient over √(3kT/m), with the density-of-states mass. It leaves out capture through excited or hydrogen-like states, other vibrations, Auger capture and light, so a real one can be far larger. The carrier is taken to be in its band, though many oxides trap holes by themselves. A host's atom between the sites, with an empty site beside it, has sometimes just swung aside by about 1 Å, with its bonds whole. A small v is a vacancy.", "notes_with_values_in_HSE06_unless_they_name_another_method": ["Some of these results are doubtful; see the notes after them."], "band_gap_eV": {"HSE06": 5.47, "DD-r²SCAN": 6.24, "HISS": 6.16, "r²SCAN": 4.39}, "level_above_valence_band_eV": {"HSE06": 3.83, "DD-r²SCAN": 4.41, "HISS": 4.48, "r²SCAN": 3.14}, "distance_between_the_minima_u½Å": {"HSE06": 4.74, "DD-r²SCAN": 4.75, "HISS": 4.78, "r²SCAN": 4.73}, "longest_move_of_an_atom_Å": {"HSE06": 0.46, "DD-r²SCAN": 0.47, "HISS": 0.48, "r²SCAN": 0.46}, "part_of_each_relaxation_energy_from_ions_beyond_the_cell_eV": 0.33, "states": [{"charge": 1, "net_spin_μB": 1, "structure_in_HSE06": "One Sb lies on a 6-fold site of Al, with 6 O at 2.05 Å.", "relaxation_energy_eV": {"HSE06": 1.51, "DD-r²SCAN": 1.54, "HISS": 1.63, "r²SCAN": 1.41}, "phonon_energy_meV": {"HSE06": 21, "DD-r²SCAN": 21, "HISS": 22, "r²SCAN": 20}, "Huang_Rhys_factor": {"HSE06": 60.0, "DD-r²SCAN": 62.0, "HISS": 65.0, "r²SCAN": 58.0}}, {"charge": 0, "net_spin_μB": 0, "structure_in_HSE06": "One Sb lies on a 6-fold site of Al, with 6 O at 2.07 to 2.19 Å.", "relaxation_is_a_rough_one_from_an_extended_curve_in": "r²SCAN", "relaxation_energy_eV": {"HSE06": 1.81, "DD-r²SCAN": 1.99, "HISS": 2.07, "r²SCAN": 1.82}, "phonon_energy_meV": {"HSE06": 36, "DD-r²SCAN": 38, "HISS": 38, "r²SCAN": 36}, "Huang_Rhys_factor": {"HSE06": 45.0, "DD-r²SCAN": 48.0, "HISS": 50.0, "r²SCAN": 46.0}}], "electron_capture": {"reaction": "Sb_Al(+1) + e⁻ → Sb_Al(0)", "centre": "attractive", "energy_released_eV": {"HSE06": 1.63, "DD-r²SCAN": 1.84, "HISS": 1.68, "r²SCAN": 1.25}, "barrier_on_the_curves_eV": {"HSE06": 0.01, "DD-r²SCAN": 0.01, "HISS": 0.03, "r²SCAN": 0.05}, "Marcus's_barrier_eV": {"HSE06": 0.0, "DD-r²SCAN": 0.0, "HISS": 0.0, "r²SCAN": 0.02}, "absorbed_light_that_frees_the_carrier_eV": {"HSE06": 3.15, "DD-r²SCAN": 3.37, "HISS": 3.31, "r²SCAN": 2.66}, "doubts_on_the_cross_section": "The coupling along the line is very weak, as it is where symmetry forbids it, so other vibrations, or a band just past the edge, may carry the capture. An attractive centre often captures much faster through its hydrogen-like states.", "direct_multiphonon_cross_section_at_300_K_cm²": {"HSE06": 2.2e-17, "DD-r²SCAN": 2.3e-17, "HISS": 6.9e-18, "r²SCAN": 2.8e-18}, "its_range_among_the_hybrids_in_decades": 0.5, "in_HSE06": {"coupling_eV_per_u½Å": 0.0004, "coupling_taken_at": "Sb_Al(0)", "Sommerfeld_factor_at_300_K": 4.6, "coefficient_at_300_K_cm³_per_s": 3.4e-10, "cross_section_cm²": {"150 K": 5e-17, "450 K": 1.3e-17}, "its_activation_energy_near_300_K_eV": -0.03}}, "hole_capture": {"reaction": "Sb_Al(0) + h⁺ → Sb_Al(+1)", "centre": "neutral", "energy_released_eV": {"HSE06": 3.83, "DD-r²SCAN": 4.41, "HISS": 4.48, "r²SCAN": 3.14}, "Marcus's_barrier_eV": {"HSE06": 0.71, "DD-r²SCAN": 0.99, "HISS": 0.94, "r²SCAN": 0.36}, "emitted_light_eV": {"HSE06": 2.32, "DD-r²SCAN": 2.87, "HISS": 2.85, "r²SCAN": 1.73}, "its_width_at_0_K_eV": {"HSE06": 0.56, "DD-r²SCAN": 0.57, "HISS": 0.59, "r²SCAN": 0.54}, "direct_multiphonon_cross_section_at_300_K_cm²": {"HSE06": "under 1e-24", "DD-r²SCAN": "under 1e-24", "HISS": "under 1e-24", "r²SCAN": 1.6e-22}, "in_HSE06": {"coupling_eV_per_u½Å": 0.0045, "coupling_taken_at": "Sb_Al(+1)", "Sommerfeld_factor_at_300_K": 1.0}}, "agreement_between_methods": {"the_level_lies": {"in the gap's upper half": "HSE06, DD-r²SCAN, HISS and r²SCAN"}, "the_lower_barrier_on_the_curves_is": {"the electron's": "HSE06, DD-r²SCAN, HISS and r²SCAN"}, "the_electron's_capture_is": {"not inverted": "HSE06, DD-r²SCAN, HISS and r²SCAN"}, "the_hole's_capture_is": {"inverted": "HSE06, DD-r²SCAN, HISS and r²SCAN"}, "range_of_λ_among_the_hybrids_as_percent_of_its_mean": 11}, "atoms_in_HSE06": {"orbital_that_takes_the_carrier": "By Löwdin's projections at x = 0.5 and one k-point, which can make like atoms differ, it has 36% on Sb1 (mostly s), 12% on O2 (mostly p), 12% on O5 (mostly p) and 12% on O1 (mostly p), and 2% on the half of the atoms that is furthest from the defect.", "bonds_and_near_distances_that_change_most_Å_from_+1_to_0": ["La1–O2 2.777 → 3.242", "La1–O5 2.778 → 3.242", "La1–O1 2.779 → 3.241", "O2–La4 2.776 → 2.367", "La2–O5 2.775 → 2.368", "La3–O1 2.774 → 2.368"], "columns": "atom | place at x = 0, in Å from the defect's middle | move to x = 1, in Å | moments at x = 0 and 1, in μB | Bader charges likewise", "nearest_atoms": ["Sb1 | 0.00 0.00 0.00 | 0.00 0.00 0.17 | 0.31 0.00 | 2.55 2.05", "O1 | 1.59 -0.55 1.16 | 0.37 -0.08 -0.26 | 0.09 0.00 | -1.48 -1.50", "O2 | -0.32 1.66 1.16 | -0.11 0.36 -0.26 | 0.09 0.00 | -1.48 -1.50", "O3 | -1.59 0.55 -1.16 | 0.10 -0.01 0.01 | 0.09 0.00 | -1.48 -1.49", "O4 | 0.32 -1.65 -1.16 | -0.04 0.09 0.01 | 0.09 0.00 | -1.48 -1.49", "O5 | -1.27 -1.10 1.16 | -0.26 -0.28 -0.26 | 0.09 0.00 | -1.48 -1.50", "O6 | 1.27 1.10 -1.16 | -0.06 -0.08 0.01 | 0.09 0.00 | -1.48 -1.49", "La1 | 0.00 0.00 3.37 | 0.00 0.00 0.04 | 0.00 0.00 | 2.19 2.13", "La2 | -2.77 -1.62 -1.12 | 0.01 0.02 0.00 | 0.00 0.00 | 2.19 2.19", "La3 | 2.79 -1.59 -1.12 | -0.02 0.00 0.00 | 0.00 0.00 | 2.19 2.19", "La4 | -0.02 3.21 -1.12 | 0.01 -0.02 0.00 | 0.00 0.00 | 2.19 2.19"]}, "curves_in_HSE06": {"columns": "x | Q in u½Å | the cell's energy in eV above its own minimum, of Sb_Al(+1) | of Sb_Al(0). Brackets mark a point that the curve leaves out, as one charge's electrons are changing their state there or before it, and a dash one that wasn't obtained.", "points": ["-0.95 | -4.51 | 2.649 | (3.976)", "-0.76 | -3.58 | 1.437 | (2.927)", "-0.54 | -2.57 | 0.618 | (2.226)", "-0.43 | -2.04 | 0.351 | (1.991)", "0.00 | 0.00 | 0.000 | 1.478", "0.25 | 1.19 | 0.053 | 1.118", "0.50 | 2.37 | 0.198 | 0.635", "0.75 | 3.56 | 0.531 | 0.191", "1.00 | 4.74 | 1.187 | 0.000", "1.22 | 5.80 | 2.126 | 0.191", "1.39 | 6.59 | 3.078 | 0.618", "1.58 | 7.47 | 4.394 | 1.415", "1.76 | 8.36 | 6.029 | 2.614"]}, "host_crystal": {"primitive_cell_Å": ["-2.6844 1.5498 4.3704", "-2.6844 -1.5498 -4.3704", "0.0000 -3.0997 4.3704"], "supercell_matrix": [[-1, 1, -1], [-1, 1, 3], [3, 1, -1]], "nearest_image_Å": 13.1, "means_over_directions_in_r²SCAN": {"optical_permittivity": 4.42, "static_permittivity": 27.1, "mean_longitudinal_optical_phonon_meV": 78}, "masses_of_one_band_and_valley_in_HSE06": {"electron": {"density_of_states": 0.57, "harmonic_mean": 0.56}, "hole": {"density_of_states": 2.6, "harmonic_mean": 1.6}}}, "notes_on_the_results": {"notes_with_values_in_HSE06_unless_they_name_another_method": ["Sb_Al(+1) is never the lowest charge (a negative U), by at least 0.54 eV: +2 and 0 are equal at 4.37 eV from the valence band's edge."]}, "run_times": ["HSE06 relaxation and search for lower electronic states in our DFT code, 3 runs (160 atoms): 24 to 38 s each on one H100.", "HSE06 in our DFT code: both charges' relaxations, the points of both curves, and the searches for lower electronic states (160 atoms): 172 s on one H100.", "HSE06 relaxation of the perfect supercell, and band edges in the primitive cell, in our DFT code (160 atoms): 13 s on one H100.", "HSE06 electron–phonon couplings with the band edges in our DFT code (160 atoms): 143 s on one H100.", "DD-r²SCAN in our DFT code: both charges' relaxations, the points of both curves, and the searches for lower electronic states (160 atoms): 204 s on one H100.", "DD-r²SCAN relaxation of the perfect supercell, and band edges in the primitive cell, in our DFT code (160 atoms): 14 s on one H100.", "HISS in our DFT code: both charges' relaxations, the points of both curves, and the searches for lower electronic states (160 atoms): 236 s on one H100.", "HISS relaxation of the perfect supercell, and band edges in the primitive cell, in our DFT code (160 atoms): 25 s on one H100.", "r²SCAN in our DFT code: both charges' relaxations, the points of both curves, and the searches for lower electronic states (160 atoms): 1,257 s on 32 vCPUs (AMD EPYC 9755).", "r²SCAN relaxation of the perfect supercell, and band edges in the primitive cell, in our DFT code (160 atoms): 40 s on 32 vCPUs (Intel Xeon)."]}